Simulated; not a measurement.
{"formula": "BaZn2O3", "space_group": "Immm", "property": "lattice thermal conductivity", "of": {"temperature_K": 600}, "method": {"name": "the phonons' Boltzmann equation with three-phonon, four-phonon and isotope scattering, and wave-like tunnelling between branches, on forces from r²SCAN", "program": "The DFT code, phono3py 4.13 and FourPhonon 1.3, with our own scripts for the force constants", "known_error": "In our tests near 300 K, some in PBEsol, crystals that were too anharmonic for this method or had imaginary modes came out at 0.3 to 4 times the measured value."}, "notes": ["The crystal is taken as perfectly ordered, and any mixing of its elements on one kind of site, as in a solid solution, would usually lower the conductivity, and greatly if their masses differ widely.", "Wavevectors q are in the reciprocal axes of the conventional cell.", "The remaining notes are on the crystal's structure and ground state.", "The gap of an oxide of Zn, Cd, In or tetravalent Sn in r²SCAN is often half the real one."], "caution": "Some of these results are doubtful; see the notes after them.", "structure": {"cell": {"a": 3.531, "b": 4.31, "c": 10.47}, "sites": [["Ba", "2a", 0, 0, 0], ["Zn", "4i", 0, 0, 0.3111], ["O", "2c", 0.5, 0.5, 0], ["O", "4j", 0.5, 0, 0.2146]], "relaxed_in": "r²SCAN", "starting_structure": "a calculated one from the Alexandria database"}, "values": {"conductivity_W_per_m_K": null}, "ground_state": {"method": "r²SCAN", "program": "dft", "energy_above_hull_meV_per_atom": 23, "magnetic_order": "none"}, "notes_on_the_results": {"notes": ["The conductivity isn't settled, since at 600 K the calculated widths of its phonons are on average 11.0% of their frequencies, and we trust this perturbation theory only up to 8%. The fitted force constants give no imaginary phonon.", "The solution itself came to 2.21 W/(m K), as a mean over directions. That and the figures below may be far off, and count as no values. In our tests, crystals that were too anharmonic mostly came out at 0.4 to 0.9 times their measured conductivities, but CuI at 4 times. The force constants were fitted to the forces in 156 randomly displaced supercells, with Born charges found by perturbation theory with r²SCAN.", "By direction, the solution came to 2.32 W/(m K) along a, 2.21 along b and 2.10 along c.", "The heat capacity is 3.00 MJ/(m³ K). In displacements as large as classical thermal motion's, the cubic forces are 29% of the harmonic ones. The strongest bonds set that figure, which says little of a loosely held atom. Over all the modes, most of which carry little heat, the phonons' widths are on average 11.0% of their frequencies. Four-phonon collisions make 15% of the scattering of those that carry the heat.", "Half of the heat is carried by phonons below 62 cm⁻¹, and nine tenths below 296, in a spectrum that reaches 605. Half is carried by free paths of over 7.2 nm, in modes that hold 0.89% of the heat capacity. Half is carried by phonons that are faster than 2.8 km/s, and half by those that live longer than 2.5 ps. These medians follow whichever modes still carry the heat, so more scattering can raise them.", "By frequency, in steps of 50 cm⁻¹ from zero, the shares of the heat are 42, 24, 9, 5, 5, 4, 3 and 3%, with 4% above 400. By branch, counted from the lowest at each wavevector, the first 6 carry 20, 22, 24, 4, 2 and 4%, and the other 12 together 24%.", "These are the 8 modes with the largest shares of the heat on this mesh of 1,950 wavevectors, each with its number of equivalent wavevectors, its frequency, speed and lifetime, and their joint share: branch 3 at q = (0, 0, 1/5), ×2, 38 cm⁻¹, 5.8 km/s, 17 ps, 3.5%; branch 2 at q = (0, 0, 1/5), ×2, 19 cm⁻¹, 2.9 km/s, 58 ps, 3.0%; branch 1 at q = (0, 1/13, 0), ×2, 18 cm⁻¹, 2.9 km/s, 59 ps, 2.8%; branch 3 at q = (1/15, 0, 0), ×2, 33 cm⁻¹, 5.2 km/s, 15 ps, 2.4%; branch 3 at q = (0, 1/13, 1/5), ×4, 48 cm⁻¹, 5.3 km/s, 7.8 ps, 2.2%; branch 3 at q = (1/15, 0, 1/5), ×4, 47 cm⁻¹, 5.2 km/s, 7.1 ps, 1.9%; branch 3 at q = (1/15, 1/13, 1/5), ×8, 59 cm⁻¹, 5.0 km/s, 4.3 ps, 1.9%; branch 1 at q = (0, 0, 1/5), ×2, 16 cm⁻¹, 2.5 km/s, 48 ps, 1.8%. The modes nearest Γ also stand for the longer waves that the mesh misses, so their shares, and those of the lowest frequencies, depend on the mesh.", "It would be 14% higher without four-phonon scattering, the same with one isotope of each element, and the same by relaxation times, which treat every collision as resisting the flow. Tunnelling between modes gives 24% of it, or 0.53 W/(m K), which is left out of the shares of the heat above. Our own correction for the longest sound waves, which phono3py's mesh samples poorly, gives 10% of the conductivity. In grains of 100 nm, whose walls scatter every phonon, it is 1.89 W/(m K), or 86% as much. Of the heat in those grains, tunnelling aside, half is carried below 77 cm⁻¹ and nine tenths below 330, and the lowest three branches carry 59%. With the bulk crystal's tunnelling, the conductivity within such a grain is 2.06 W/(m K) along a, 1.94 along b and 1.68 along c. Tunnelling isn't calculated again for the mean values without four-phonon scattering, with one isotope of each element and in grains, but is held at 0.53 W/(m K).", "By the fitted force constants, the lowest optical mode at Γ is 91 cm⁻¹, moving the atoms mostly along a, with 53% of its kinetic energy on Ba and 38% on Zn; and the lowest mode of the waves that double the cell, at the zone-boundary point q = (0, 0, 1), is 59 cm⁻¹, moving the atoms mostly along a, with 91% of its kinetic energy on Ba.", "At 600 K its phonons are strongly damped. Heat then also shifts their frequencies, which is left out, and can change the value by a third or more.", "A separate calculation of its harmonic spectrum, by frozen waves, found no imaginary mode at its own wavevectors."]}, "run_times": {"this_property": ["Drawing of randomly displaced supercells: 3 s on 4 vCPUs (Intel Xeon).", "r²SCAN single point, 160 runs: from 6 s (18 atoms, 12 k-points) to 20 s (30 atoms, 12 k-points) on 4 vCPUs (AMD EPYC), summing to 30 min.", "r²SCAN DFPT permittivity and Born charges with their ground state (6 atoms, 200 k-points, further k-points of its own for the field's response): 26 s on 4 vCPUs (AMD EPYC).", "phono3py and FourPhonon, phonon Boltzmann transport with three-phonon scattering and randomly sampled four-phonon processes, after a fit of force constants to given forces (6 atoms, 1,950 three-phonon q-points): 4.1 min on 16 vCPUs (Intel Xeon).", "Together these used 3.1 vCPU-hours."]}}